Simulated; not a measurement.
{"formula": "AgZnIn", "space_group": "P3m1", "property": "relaxed structure and formation energy", "method": {"name": "r²SCAN", "program": "dft", "known_error": "On alloys and other crystals with few anions or none in our tests, it missed measured formation enthalpies by 0.05 eV per atom and volumes by 1.5% on average. Its competing phases and elements may have used any of our builds. Put on one zero, their energies agreed within 0.13 meV per atom in nine of ten, but about one magnetic run in fifty ended in another state."}, "notes": ["A learned potential took the relaxation's first steps, and DFT finished it. No distortion of lower symmetry was looked for, except any that an order of spins or orbitals brings, so the crystal may be unstable against one.", "The hull is built from a list of measured and predicted phases of these elements, in the same method. Most of those were relaxed by a learned potential and then loosely by DFT, which in a few left the potential's cell as it was.", "In our tests the cohesive energies of 22 transition metals missed by 0.4 eV per atom on average, and a compound carries its elements' errors in proportion.", "The states at the Fermi level are averaged over about 0.1 eV.", "The formation energy is relative to fcc Ag, hcp Zn and tetragonal In.", "Our list of phases has no other structure of this formula, so none was compared."], "structure": {"cell": {"a": 3.131, "c": 6.725}, "sites": [["Ag", "1a", 0, 0, 0], ["Zn", "1b", "1/3", "2/3", 0.2996], ["In", "1c", "2/3", "1/3", 0.6448]], "relaxed_in": "r²SCAN", "before_relaxation": {"source": "a guess, made by putting other elements into a known structure and scaling its cell", "space_group": "P3m1", "cell": {"a": 3.118, "c": 6.917}, "sites": [["Ag", "1a", 0, 0, 0], ["Zn", "1b", "1/3", "2/3", 0.3282], ["In", "1c", "2/3", "1/3", 0.6581]]}}, "values": {"formation_energy_eV_per_atom": 0.07, "energy_above_hull_meV_per_atom": 127, "cohesive_energy_eV_per_atom": 2.18, "band_gap_eV": 0.0, "states_at_fermi_level_per_eV_per_atom": 0.33, "unenhanced_sommerfeld_coefficient_mJ_per_K2_per_mol_of_atoms": 0.77, "density_g_per_cm3": 8.38, "volume_Å3_per_atom": 19.03, "magnetic_order": "none", "dimensions_of_bonding": 3, "is_polar": true, "nearest_neighbours_Å": {"Ag–Zn": 2.71, "Zn–In": 2.94}, "neighbours": {"Ag": "3 Zn at 2.71 Å, 3 In at 3.00 Å and 6 Ag at 3.13 Å [cuboctahedron]", "Zn": "3 Ag at 2.71 Å, 3 In at 2.94 Å and 6 Zn at 3.13 Å [cuboctahedron]", "In": "3 Zn at 2.94 Å, 3 Ag at 3.00 Å and 6 In at 3.13 Å [cuboctahedron]"}, "lowest_mixture_of_other_formulas": [{"formula": "AgIn2", "space_group": "Fm-3m", "share_of_atoms": 0.5, "formation_energy_eV_per_atom": -0.066, "structure_is_by_analogy": true}, {"formula": "AgZn2", "space_group": "Fd-3m", "share_of_atoms": 0.5, "formation_energy_eV_per_atom": -0.048, "structure_is_by_analogy": true}], "energy_above_that_mixture_meV_per_atom": 127}, "notes_on_the_results": {"notes": ["The AgIn₂ in the mixture lies 19 meV per atom below a measured form, which is in space group I4/mcm (COD 1509415).", "No lower state came from starting with parallel spins."]}, "run_times": {"relaxation_and_ground_state": ["The learned potential PET-MAD, first guess at the structure, which DFT may not use (3 atoms): 10 s on 4 vCPUs (AMD EPYC).", "r²SCAN single point, 4 runs (3 atoms): from 10 s (196 k-points, spin-polarised) to 15 s (576 k-points, light settings) on 4 vCPUs (Intel Xeon), summing to 47 s.", "r²SCAN relaxation (3 atoms, 864 k-points, 6 steps): 39 s on 4 vCPUs (Intel Xeon).", "r²SCAN relaxation (3 atoms, 4,410 k-points, 6 steps): 22 s on 16 vCPUs (Intel Xeon).", "r²SCAN single point with band energies (3 atoms, 882 k-points, bands at 414 k-points): 20 s on 4 vCPUs (Intel Xeon).", "Together these used 14 vCPU-minutes."]}}